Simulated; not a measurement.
{"formula": "CsK2ZnF6", "space_group": "P2_1/c", "property": "relaxed structure and formation energy", "method": {"name": "r²SCAN", "program": "dft", "known_error": "On oxides and halides in our tests, it missed measured formation enthalpies by 0.07 eV per atom and volumes by 1% on average. Its competing phases and elements may have used any of our builds. Put on one zero, their energies agreed within 0.13 meV per atom in nine of ten, but about one magnetic run in fifty ended in another state."}, "notes": ["The hull is built from a list of measured and predicted phases of these elements, in the same method. Most of those were relaxed by a learned potential and then loosely by DFT, which in a few left the potential's cell as it was.", "The states at the Fermi level are averaged over about 0.1 eV.", "A label such as F1 counts that element's sites, in the structure's order.", "The formation energy is relative to bcc Cs, bcc K, hcp Zn and F₂ molecules.", "Our list of phases has no other structure of this formula, so none was compared.", "Without a U, r²SCAN can turn an insulating oxide or halide with moments into a metal.", "r²SCAN can give a metal moments that are too large, or that the real one lacks, and can choose the wrong order."], "caution": "Some of these results are doubtful; see the notes after them.", "structure": {"cell": {"a": 6.187, "b": 6.742, "c": 10.471, "beta": 124.01}, "sites": [["Cs", "2a", 0, 0, 0], ["K", "4e", 0.2154, 0.0283, 0.7295], ["Zn", "2d", 0.5, 0, 0.5], ["F", "4e", 0.2286, 0.1543, 0.4849], ["F", "4e", 0.2302, 0.7135, 0.8744], ["F", "4e", 0.4389, 0.1208, 0.3173]], "relaxed_in": "r²SCAN", "before_relaxation": {"source": "a calculated one from the Alexandria database", "space_group": "P2_1/c", "cell": {"a": 6.302, "b": 6.806, "c": 10.794, "beta": 124.16}, "sites": [["Cs", "2a", 0, 0, 0], ["K", "4e", 0.2194, 0.0326, 0.7288], ["Zn", "2d", 0.5, 0, 0.5], ["F", "4e", 0.2136, 0.1537, 0.478], ["F", "4e", 0.2482, 0.7225, 0.8897], ["F", "4e", 0.4268, 0.1101, 0.309]]}}, "values": {"formation_energy_eV_per_atom": -2.589, "energy_above_hull_meV_per_atom": 48, "cohesive_energy_eV_per_atom": 3.5, "band_gap_eV": 0.0, "states_at_fermi_level_per_eV_per_atom": 0.7, "unenhanced_sommerfeld_coefficient_mJ_per_K2_per_mol_of_atoms": 1.64, "density_g_per_cm3": 3.58, "volume_Å3_per_atom": 18.1, "magnetic_order": "ferromagnetic", "kind_of_order_is_decided_in_this_method": false, "net_moment_μB_per_formula_unit": 1.0, "dimensions_of_bonding": 3, "is_polar": false, "nearest_neighbours_Å": {"Zn–F": 1.91, "K–F": 2.58, "Cs–F": 2.78}, "neighbours": {"Cs": "6 F (2 at 2.78, 2 at 3.00 and 2 at 3.10 Å) [2 more F at 3.64 Å]", "K": "7 F (6 at 2.58 to 2.74 and 1 at 3.39 Å) [3 more F at 3.93 to 4.01 Å]", "Zn": "6 F (4 at 1.91 and 2 at 2.03 Å) [ZnF₆ octahedron]", "F1": "1 Zn at 1.91 Å, 3 K (1 at 2.68, 1 at 2.74 and 1 at 3.39 Å) and 1 Cs at 2.78 Å", "F2": "1 Zn at 2.03 Å, 2 K at 2.58 and 2.64 Å and 1 Cs at 3.10 Å", "F3": "1 Zn at 1.91 Å, 2 K at 2.63 and 2.65 Å and 1 Cs at 3.00 Å"}, "shortest_distances_of_other_pairs_Å": {"K–Zn": 3.67, "Cs–K": 3.75}, "lowest_mixture_of_other_formulas": [{"formula": "K3ZnF6", "space_group": "I4/m", "share_of_atoms": 0.5, "formation_energy_eV_per_atom": -2.625, "structure_is_by_analogy": true}, {"formula": "Cs2KZnF6", "space_group": "Fm-3m", "share_of_atoms": 0.5, "formation_energy_eV_per_atom": -2.649, "structure_is_from": "Alexandria"}], "energy_above_that_mixture_meV_per_atom": 48}, "notes_on_the_results": {"notes": ["DFT reaches this structure both by itself and after a learned potential has taken the relaxation's first steps. No distortion of lower symmetry was looked for, except any that an order of spins or orbitals brings, so the crystal may be unstable against one.", "The magnetic order is undecided, since the lowest states are too close to rank with confidence."]}, "run_times": {"relaxation_and_ground_state": ["The learned potential PET-MAD, first guess at the structure, which DFT may not use (20 atoms): 11 s on 4 vCPUs (Intel Xeon).", "r²SCAN single point, 3 runs (20 atoms): from 26 s (60 k-points, light settings) to 41 s (36 k-points, spin-polarised) on 4 vCPUs (Intel Xeon), summing to 1.7 min.", "r²SCAN single point, 15 runs (spin-polarised): from 9 s (20 atoms, 60 k-points, light settings) to 3.3 min (40 atoms, 120 k-points) on 16 vCPUs (Intel Xeon), summing to 13 min.", "r²SCAN relaxation, 2 runs (20 atoms, spin-polarised): 34 s (48 k-points, 4 steps) and 89 s (120 k-points, 7 steps) on 16 vCPUs (Intel Xeon).", "r²SCAN single point with band energies, 2 runs (20 atoms, 240 k-points, spin-polarised): 45 s (bands at 20 k-points) and 56 s (bands at 200 k-points) on 16 vCPUs (Intel Xeon).", "Together these used 4.7 vCPU-hours."]}}